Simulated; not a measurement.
{"formula": "TiP2", "space_group": "P4/nmm", "property": "plasma frequency and Fermi velocity", "method": {"name": "r²SCAN", "program": "The DFT code and BoltzTraP2 26.3.1", "known_error": "In our tests on 28 metals, its plasma frequencies missed the measured ones by 13% in the median and were mostly too high, most of all in the magnets Fe and FeSn, at 1.7 and 2.6 times the measured."}, "notes": ["BoltzTraP2 interpolated the bands from 1365 irreducible k-points. The sums over the Fermi surface are at 300 K, without spin–orbit coupling. The plasma frequency is Drude's, unscreened. All electrons are taken to have one mean free path λ, which isn't calculated. Correlations that make electrons heavier are left out."], "caution": "The crystal's structure or ground state is in some doubt; see the notes after the results.", "values": {"plasma_frequency_eV": 3.64, "rms_fermi_velocity_1e5_m_per_s": 4.13, "resistivity_times_mean_free_path_1e-16_ohm_m2": 17.5, "lowest_plasma_frequency_eV": 1.82, "highest_plasma_frequency_eV": 4.26, "resistivity_times_mean_free_path_along_best_axis_1e-16_ohm_m2": 13.1, "resistivity_times_mean_free_path_along_worst_axis_1e-16_ohm_m2": 53.0}, "structure": {"origin_choice": 2, "cell": {"a": 3.379, "c": 7.501}, "sites": [["Ti", "2c", 0.25, 0.25, 0.2614], ["P", "2a", 0.75, 0.25, 0], ["P", "2c", 0.25, 0.25, 0.6033]], "relaxed_in": "r²SCAN", "starting_structure": "a calculated one from the Alexandria database"}, "ground_state": {"method": "r²SCAN", "program": "dft", "energy_above_hull_meV_per_atom": 46, "magnetic_order": "none"}, "notes_on_the_results": {"notes": ["The plasma frequency is 4.26 eV in the ab plane and 1.82 along c, with a root mean square of 3.64. On their own k-mesh, these sums have 0.42 states per eV and atom at the Fermi level.", "The resistivity times λ is 13.1 × 10⁻¹⁶ Ω m² in the ab plane and 53.0 along c, with a harmonic mean of 17.5.", "The remaining notes are on the crystal's structure and ground state.", "The crystal lies 46 meV per atom above another structure of this formula, one from the Materials Project in space group Pnma."]}, "run_times": {"this_property": ["r²SCAN single point with band energies, 5 runs (6 atoms, 512 k-points): from 6 s (bands at 93 k-points) to 9 s (bands at 320 k-points) on 4 vCPUs, summing to 37 s.", "r²SCAN single point with band energies, 2 runs (6 atoms, 512 k-points): 5 s (bands at 550 k-points) and 10 s (bands at 1,365 k-points) on 16 vCPUs.", "BoltzTraP2, band interpolation and Boltzmann transport, 4 runs (6 atoms, 5 bands): from 3 s (93 irreducible k-points) to 11 s (1,365 irreducible k-points) on 4 vCPUs (AMD EPYC), summing to 22 s.", "Together these used 7.9 vCPU-minutes."]}}